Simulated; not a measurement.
{"case": "Sb in place of Si at the interface of SiO₂ on Si(001), model with a dimer", "method": "The results below are calculated by density functional theory, and not measured. Each follows the name of its functional. The learned potential PET-MAD relaxed 273 starting structures. From its lowest, undistorted sites and displacements of the best, r²SCAN in our DFT code (PAW, 500 eV, Gaussian smearing of 0.1 eV) relaxed 31 to 0.02 eV/Å on a shifted 3×3 k-mesh, and gave the listed sites' values on 6×6. The slab has a dipole correction. Its two ends are held, at the distance that PET-MAD's relaxation or else the clean cell gave, unless r²SCAN's stress across it was over 0.3 GPa and so reset that. HSE06, also in our DFT code, ran on the whole cell at r²SCAN's structures. Its value is its difference from r²SCAN on 3×3, added to r²SCAN's. Taking that on 2×2 instead moves the energies and shifts that are given by up to 0.02 eV. For the lower density, only each region's lowest site, and any undistorted rival of a distorted one, were relaxed again by r²SCAN in a wider cell, with spin where they had it and values on 3×3. The meshes leave a change of under about 0.03 eV between the densities unresolved. A site has spin only where a moment is given, but HSE06 also allows it on the others that have no wide gap. Nothing has spin–orbit coupling.", "check_against_measurements": "This method failed its check against measurements: at Si/SiO₂, r²SCAN missed six segregation energies from silicon's interior by 0.46 eV (root mean square), binding all five donors and acceptors 0.4 to 0.5 eV too weakly, and HSE06 did no better. Four energies that involve the oxide's interior put the dopant 2.5 to 4.6 eV too high there, and five potential steps missed measured changes in the band offset, mostly at unknown densities of dopant, by 1.06 eV, against 0.64 eV for guessing no change. No measurement tested the offsets themselves, which site is lowest, or any interface but SiO₂ on Si and on SiC.", "numerical_checks": "In 13 cases at insulators, r²SCAN single points in VASP came within 0.06 eV of our DFT code's for one segregation energy each and any shift, and a finer k-mesh moved those by up to 0.03 eV. A longer search found one lower site for that energy, of N by 0.18 eV, and a form of Se in Si that only a dense sheet can take.", "limits": "This is one ordered interface at 0 K, with one dopant atom in each cell. It has no steps, dislocations, vacancies, clusters or second phases, which can dominate a real sample, and nothing tests whether so much of the dopant would dissolve.", "interface": "Calculated figures here are r²SCAN's, unless another method is named. The slab has 29 Å of Si(001), at r²SCAN's lattice constant (a = 5.444 Å), under 14 Å of SiO₂. The oxide is one small network of SiO₄ tetrahedra, of about 2.2 g/cm³ on average, which stands in for the glass but repeats with the cell. The middle of its widest cage is about 2.9 Å from the nearest atom. No bond dangles, and hydrogen closes both outer faces. The cell has four Si atoms that bond both to O and to the semiconductor, with which they are counted. They lie in one plane, and of them two have one O neighbour and two have two O neighbours. One O atom bridges two of them. Two of them form a dimer. It is from 288 networks that were annealed by switching bonds under a model of springs. Of the denser ones with this bonding, the learned potential PET-MAD picked and annealed four of low energy, and r²SCAN's energies chose among those. A real interface has many local structures, and this is only one. It was relaxed in r²SCAN with its top free, and its outer atoms at both ends are held from then on. Two dozen coolings of 3 ps with PET-MAD, which began at 700 to 1900 K, all returned to it.", "definitions": "The segregation energy is that of the cell with Sb on the lowest site found at the interface, less that with it on the lowest found in one side's interior, both in place of Si. It is negative where the dopant prefers the interface, which reaches from about 3.9 Å under the boundary to 4.0 Å over it. The boundary is the height at which Si, below, meets SiO₂. The energies in sites count from that lowest site at the interface. Every cell is neutral and has one dopant, so in an interior too the dopants form a sheet. Its carriers can pass to the other side, 1 to 2 nm away, so that reference isn't a bulk crystal's at a set Fermi level. The shift, or potential step, is the rise that the dopant gives to the bands of SiO₂ against those of Si, from the electrostatic potential at each side's deep atoms. Sb was also tried in place of O or as an interstitial, with DFT only where the potential put that near the lowest. Sites that replace different atoms are compared at the chemical potentials that the crystals Si and SiO₂ set, which is the oxygen-poor limit, with silica or germania in the quartz form.", "warnings": ["Some of these results are doubtful; see the notes after them."], "dopant_density_in_1e14_per_cm2": 1.69, "segregation_energy_eV": {"from the interior of Si": {"r2SCAN": -0.03, "HSE06": 0.01}, "from the interior of SiO₂": {"r2SCAN": null, "HSE06": null}}, "potential_step_eV": {"r2SCAN": -0.62, "HSE06": -0.62}, "lowest_site_at_the_interface": {"relaxed_in": "r2SCAN", "place": "the second atomic layer of Si", "sort": "in place of Si", "height_over_the_boundary_A": -1.8, "neighbours": "4 Si at 2.56 to 2.61 Å", "replaces_atom": 6}, "partition_energy_eV": {"inside SiO₂ less inside Si": {"r2SCAN": null, "HSE06": null}}, "at_a_lower_density_in_r2SCAN": {"dopant_density_in_1e14_per_cm2": 0.84, "segregation_energy_eV": {"from the interior of Si": -0.14, "from the interior of SiO₂": null}, "potential_step_eV": -0.36, "neighbours_at_the_interface": "4 Si at 2.56 to 2.61 Å"}, "sites": [{"relaxed_in": "r2SCAN", "place": "the interior of Si", "sort": "in place of Si", "height_over_the_boundary_A": -12.8, "neighbours": "4 Si at 2.57 Å", "replaces_atom": 40, "counts_as_the_interface": false, "energy_eV": {"r2SCAN": 0.03, "HSE06": -0.01}}, {"relaxed_in": "r2SCAN", "place": "the sixth atomic layer of Si", "sort": "in place of Si", "height_over_the_boundary_A": -7.3, "neighbours": "4 Si at 2.56 to 2.58 Å", "replaces_atom": 23, "counts_as_the_interface": false, "energy_eV": {"r2SCAN": 0.06}, "raises_the_upper_ends_levels_against_the_lowers_by_eV": {"r2SCAN": -0.23}}, {"relaxed_in": "r2SCAN", "place": "the third atomic layer of Si", "sort": "in place of Si", "height_over_the_boundary_A": -3.1, "neighbours": "4 Si at 2.56 to 2.60 Å", "replaces_atom": 9, "counts_as_the_interface": true, "energy_eV": {"r2SCAN": 0.1}, "potential_step_eV": {"r2SCAN": -0.4}}, {"relaxed_in": "r2SCAN", "place": "the third atomic layer of Si", "sort": "in place of Si", "height_over_the_boundary_A": -3.1, "neighbours": "4 Si at 2.57 to 2.61 Å", "replaces_atom": 12, "counts_as_the_interface": true, "energy_eV": {"r2SCAN": 0.05, "HSE06": 0.03}, "potential_step_eV": {"r2SCAN": -0.39, "HSE06": -0.4}}, {"relaxed_in": "r2SCAN", "place": "the second atomic layer of Si", "sort": "in place of Si", "height_over_the_boundary_A": -1.8, "neighbours": "4 Si at 2.57 Å", "replaces_atom": 8, "counts_as_the_interface": true, "energy_eV": {"r2SCAN": 0.09}, "potential_step_eV": {"r2SCAN": -0.66}}, {"relaxed_in": "r2SCAN", "place": "the second atomic layer of Si", "sort": "in place of Si", "height_over_the_boundary_A": -1.8, "neighbours": "4 Si at 2.56 to 2.61 Å", "replaces_atom": 6, "counts_as_the_interface": true, "energy_eV": {"r2SCAN": 0.0, "HSE06": 0.0}, "potential_step_eV": {"r2SCAN": -0.62, "HSE06": -0.62}}, {"relaxed_in": "r2SCAN", "place": "the first atomic layer of Si", "sort": "in place of Si", "height_over_the_boundary_A": -0.7, "neighbours": "1 O at 2.04 Å and 3 Si at 2.53 to 2.70 Å", "replaces_atom": 1, "counts_as_the_interface": true, "energy_eV": {"r2SCAN": 1.14}, "potential_step_eV": {"r2SCAN": -0.24}}, {"relaxed_in": "r2SCAN", "place": "the interior of SiO₂", "sort": "in place of Si", "height_over_the_boundary_A": 6.4, "neighbours": "4 O at 1.92 to 2.03 Å", "replaces_atom": 104, "moved_off_that_site_A": 0.4, "largest_move_of_another_atom_A": 0.7, "moment_muB": {"r2SCAN": 1.0}, "counts_as_the_interface": false, "energy_eV": {"r2SCAN": 5.38, "HSE06": 5.38}}, {"relaxed_in": "r2SCAN", "place": "the interior of SiO₂", "sort": "in place of Si", "height_over_the_boundary_A": 6.6, "neighbours": "4 O at 1.90 to 2.01 Å", "replaces_atom": 101, "largest_move_of_another_atom_A": 0.8, "moment_muB": {"r2SCAN": 1.0}, "counts_as_the_interface": false, "energy_eV": {"r2SCAN": 5.38}}, {"relaxed_in": "r2SCAN", "place": "the interior of SiO₂", "sort": "in place of O", "height_over_the_boundary_A": 7.4, "neighbours": "2 Si at 2.50 to 2.52 Å", "replaces_atom": 121, "moved_off_that_site_A": 1.4, "moment_muB": {"r2SCAN": 1.0}, "counts_as_the_interface": false, "energy_eV": {"r2SCAN": 1.24}}], "change_in_an_electrons_potential_energy": {"about": "In r²SCAN, with the dopant on that lowest site: the median over the other atoms in slices of 4 Å, against the deep atoms of Si.", "height_over_the_boundary_A": [-29, -26, -22, -18, -14, -10, -6, -2, 2, 6, 10, 13], "eV": [0.01, 0.01, 0.0, -0.01, -0.05, -0.13, -0.31, -0.57, -0.61, -0.62, -0.63, -0.63]}, "why_null": ["For r²SCAN's segregation energy from SiO₂, HSE06's segregation energy from SiO₂, r²SCAN's partition energy, HSE06's partition energy and the lower density's energy from SiO₂: such values for the interior of SiO₂ missed measurements by 2.5 eV or more, so the calculated energies in the oxide are given only in sites."], "structures": {"about": "Cartesian positions in Å, both relaxed in r²SCAN. The doped one has the lowest site at the interface, and began from PET-MAD's relaxed structure. Atoms count from 1.", "cell": [[7.6995, 0.0, 0.0], [0.0, 7.6995, 0.0], [0.0, 0.0, 58.105]], "boundary_z": 36.54, "held_atoms": [81, 82, 83, 84, 85, 86, 87, 88, 89, 90, 91, 92, 93, 94, 95, 96, 98, 99, 109, 112, 116, 117, 118, 119, 120, 128, 148, 150, 154, 157], "clean": ["Si 3.830 1.263 35.809", "Si 3.922 6.500 35.862", "Si 7.615 1.590 35.903", "Si 0.097 6.150 36.073", "Si 5.727 1.867 34.569", "Si 5.851 5.806 34.713", "Si 1.895 1.874 34.628", "Si 1.983 5.842 34.683", "Si 5.769 3.874 33.346", "Si 5.833 7.651 33.209", "Si 1.900 7.689 33.209", "Si 1.948 3.868 33.367", "Si 3.854 3.864 31.965", "Si 3.865 7.675 31.903", "Si 0.016 7.686 31.830", "Si 0.014 3.861 31.989", "Si 3.871 1.935 30.589", "Si 3.849 5.754 30.554", "Si 0.018 1.961 30.566", "Si 0.008 5.734 30.543", "Si 5.786 1.942 29.212", "Si 5.777 5.752 29.196", "Si 1.948 1.938 29.214", "Si 1.933 5.751 29.187", "Si 5.779 3.843 27.824", "Si 5.786 0.001 27.861", "Si 1.934 0.001 27.857", "Si 1.942 3.838 27.823", "Si 3.860 3.843 26.462", "Si 3.860 0.000 26.494", "Si 0.009 0.000 26.492", "Si 0.010 3.842 26.474", "Si 3.859 1.914 25.115", "Si 3.860 5.779 25.120", "Si 0.007 1.916 25.118", "Si 0.010 5.775 25.125", "Si 5.783 1.917 23.755", "Si 5.785 5.775 23.761", "Si 1.932 1.917 23.757", "Si 1.933 5.776 23.761", "Si 5.782 3.848 22.401", "Si 5.784 7.695 22.393", "Si 1.931 7.696 22.394", "Si 1.932 3.848 22.402", "Si 3.857 3.848 21.040", "Si 3.857 7.696 21.035", "Si 0.007 7.696 21.033", "Si 0.007 3.848 21.040", "Si 3.856 1.923 19.677", "Si 3.856 5.771 19.675", "Si 0.006 1.924 19.676", "Si 0.006 5.770 19.675", "Si 5.780 1.924 18.315", "Si 5.780 5.772 18.315", "Si 1.931 1.924 18.315", "Si 1.931 5.772 18.314", "Si 5.779 3.848 16.953", "Si 5.779 7.698 16.955", "Si 1.930 7.698 16.955", "Si 1.930 3.848 16.953", "Si 3.854 3.848 15.593", "Si 3.854 7.698 15.594", "Si 0.004 7.698 15.594", "Si 0.004 3.848 15.593", "Si 3.853 1.923 14.232", "Si 3.853 5.774 14.233", "Si 0.003 1.923 14.233", "Si 0.003 5.774 14.233", "Si 5.778 1.924 12.872", "Si 5.778 5.774 12.872", "Si 1.928 1.924 12.872", "Si 1.928 5.774 12.872", "Si 5.777 3.849 11.512", "Si 5.777 7.699 11.512", "Si 1.927 7.699 11.512", "Si 1.927 3.849 11.512", "Si 3.851 3.850 10.153", "Si 3.851 7.699 10.153", "Si 0.002 7.699 10.153", "Si 0.002 3.850 10.153", "Si 3.850 1.925 8.796", "Si 3.850 5.775 8.796", "Si 0.000 1.925 8.796", "Si 0.000 5.775 8.796", "Si 5.775 1.925 7.435", "Si 5.775 5.775 7.435", "Si 1.925 1.925 7.435", "Si 1.925 5.775 7.435", "H 5.775 0.771 6.500", "H 5.775 3.079 6.500", "H 5.775 6.929 6.500", "H 5.775 4.621 6.500", "H 1.925 3.079 6.500", "H 1.925 0.771 6.500", "H 1.925 4.621 6.500", "H 1.925 6.929 6.500", "Si 1.109 3.950 45.165", "Si 5.437 2.076 50.558", "Si 6.949 4.697 50.034", "Si 6.083 6.039 40.873", "Si 1.454 1.525 43.105", "Si 0.910 3.079 47.998", "Si 0.794 5.236 39.064", "Si 4.507 4.910 42.997", "Si 0.337 2.248 38.774", "Si 6.511 1.343 41.305", "Si 6.026 1.675 47.496", "Si 2.618 6.668 44.415", "Si 4.145 6.074 49.707", "Si 3.233 1.539 38.738", "Si 3.758 6.263 38.941", "Si 2.687 3.305 50.398", "Si 4.495 6.831 46.813", "Si 5.667 4.126 45.659", "Si 3.756 2.657 41.415", "H 1.689 3.427 51.462", "H 5.934 0.977 51.385", "H 3.866 7.063 50.750", "H 0.195 5.395 50.906", "O 5.722 5.689 49.702", "O 1.626 0.108 43.859", "O 2.267 5.815 39.336", "O 0.057 1.557 42.300", "O 5.256 5.469 46.432", "O 1.645 3.619 46.664", "O 5.381 2.872 46.626", "O 0.824 3.659 39.358", "O 6.391 3.371 50.792", "O 7.639 1.843 47.582", "O 3.809 6.324 43.363", "O 2.680 1.639 42.053", "O 7.213 4.153 45.229", "O 4.766 4.022 44.323", "O 5.286 2.279 41.771", "O 5.909 5.144 42.211", "O 3.597 2.680 39.808", "O 7.659 0.040 36.420", "O 3.922 0.153 39.166", "O 1.478 2.738 44.167", "O 6.929 1.640 39.766", "O 3.807 1.986 37.297", "O 3.997 5.891 37.389", "O 3.793 6.695 48.260", "O 3.478 4.116 42.036", "O 7.508 5.894 40.150", "O 7.686 4.257 48.649", "O 0.274 5.459 37.543", "O 3.237 4.766 49.974", "O 4.905 5.593 39.848", "O 2.010 2.610 49.087", "O 5.631 0.280 46.811", "O 3.315 7.191 45.774", "O 7.456 2.463 37.278", "O 3.904 2.405 50.969", "O 5.945 7.550 41.372", "O 1.779 5.318 44.667", "O 5.423 1.689 48.990", "O 1.633 1.280 38.684"], "doped": ["Si 3.780 1.290 35.800", "Si 3.735 6.595 35.918", "Si 7.623 1.608 35.893", "Si 0.269 6.192 36.158", "Si 5.710 1.817 34.583", "Sb 5.829 5.701 34.752", "Si 1.873 1.864 34.596", "Si 1.970 5.850 34.623", "Si 5.763 3.677 33.180", "Si 5.806 7.706 33.109", "Si 1.892 7.698 33.171", "Si 1.933 3.847 33.332", "Si 3.813 3.825 31.873", "Si 3.830 7.656 31.835", "Si 0.020 7.669 31.764", "Si 0.035 3.822 31.899", "Si 3.851 1.903 30.494", "Si 3.847 5.731 30.482", "Si 0.027 1.926 30.473", "Si 0.003 5.716 30.474", "Si 5.781 1.921 29.138", "Si 5.773 5.731 29.126", "Si 1.942 1.904 29.111", "Si 1.928 5.728 29.119", "Si 5.776 3.823 27.750", "Si 5.785 -0.021 27.786", "Si 1.933 -0.033 27.768", "Si 1.938 3.820 27.743", "Si 3.859 3.825 26.383", "Si 3.863 -0.025 26.411", "Si 0.005 -0.024 26.409", "Si 0.006 3.824 26.393", "Si 3.859 1.895 25.037", "Si 3.862 5.757 25.036", "Si 0.007 1.897 25.039", "Si 0.007 5.754 25.040", "Si 5.783 1.900 23.676", "Si 5.785 5.756 23.674", "Si 1.932 1.900 23.678", "Si 1.933 5.758 23.679", "Si 5.783 3.829 22.317", "Si 5.783 7.679 22.311", "Si 1.932 7.679 22.312", "Si 1.933 3.830 22.320", "Si 3.857 3.833 20.956", "Si 3.857 7.682 20.952", "Si 0.008 7.682 20.950", "Si 0.009 3.832 20.956", "Si 3.856 1.910 19.592", "Si 3.856 5.757 19.592", "Si 0.008 1.910 19.591", "Si 0.007 5.757 19.592", "Si 5.781 1.913 18.231", "Si 5.781 5.761 18.230", "Si 1.932 1.912 18.230", "Si 1.932 5.761 18.230", "Si 5.780 3.837 16.868", "Si 5.780 7.687 16.870", "Si 1.931 7.687 16.869", "Si 1.931 3.837 16.868", "Si 3.855 3.841 15.506", "Si 3.855 7.690 15.507", "Si 0.005 7.690 15.508", "Si 0.005 3.840 15.507", "Si 3.854 1.916 14.145", "Si 3.854 5.767 14.145", "Si 0.004 1.916 14.146", "Si 0.004 5.767 14.146", "Si 5.778 1.919 12.784", "Si 5.778 5.769 12.784", "Si 1.928 1.919 12.784", "Si 1.928 5.769 12.784", "Si 5.777 3.845 11.423", "Si 5.777 7.695 11.423", "Si 1.927 7.695 11.423", "Si 1.927 3.845 11.423", "Si 3.852 3.849 10.063", "Si 3.852 7.699 10.063", "Si 0.002 7.699 10.063", "Si 0.002 3.849 10.063", "Si 3.850 1.925 8.705", "Si 3.850 5.775 8.705", "Si 0.000 1.925 8.705", "Si 0.000 5.775 8.705", "Si 5.775 1.925 7.343", "Si 5.775 5.775 7.343", "Si 1.925 1.925 7.343", "Si 1.925 5.775 7.343", "H 5.775 0.771 6.409", "H 5.775 3.079 6.409", "H 5.775 6.929 6.409", "H 5.775 4.621 6.409", "H 1.925 3.079 6.409", "H 1.925 0.771 6.409", "H 1.925 4.621 6.409", "H 1.925 6.929 6.409", "Si 1.108 3.964 45.165", "Si 5.437 2.076 50.558", "Si 6.949 4.697 50.034", "Si 6.125 6.061 40.890", "Si 1.474 1.549 43.099", "Si 0.911 3.083 47.997", "Si 0.885 5.249 39.160", "Si 4.504 4.928 43.000", "Si 0.367 2.266 38.772", "Si 6.534 1.372 41.293", "Si 6.026 1.679 47.496", "Si 2.612 6.687 44.420", "Si 4.145 6.074 49.707", "Si 3.252 1.562 38.725", "Si 3.793 6.286 38.967", "Si 2.687 3.305 50.398", "Si 4.497 6.836 46.814", "Si 5.664 4.130 45.659", "Si 3.777 2.673 41.410", "H 1.689 3.427 51.462", "H 5.934 0.977 51.385", "H 3.866 7.063 50.750", "H 0.195 5.395 50.906", "O 5.722 5.689 49.702", "O 1.630 0.135 43.864", "O 2.347 5.823 39.490", "O 0.084 1.586 42.282", "O 5.256 5.473 46.434", "O 1.645 3.627 46.663", "O 5.377 2.875 46.626", "O 0.876 3.661 39.380", "O 6.391 3.371 50.792", "O 7.638 1.849 47.579", "O 3.799 6.338 43.365", "O 2.708 1.652 42.056", "O 7.210 4.149 45.226", "O 4.759 4.034 44.324", "O 5.309 2.305 41.767", "O 5.910 5.174 42.226", "O 3.620 2.695 39.803", "O 7.645 0.058 36.448", "O 3.965 0.181 39.139", "O 1.495 2.767 44.156", "O 6.940 1.670 39.751", "O 3.786 2.043 37.280", "O 3.901 5.893 37.403", "O 3.794 6.698 48.261", "O 3.491 4.134 42.024", "O 7.576 5.892 40.229", "O 7.687 4.259 48.649", "O 0.433 5.527 37.626", "O 3.237 4.766 49.974", "O 4.995 5.625 39.808", "O 2.010 2.610 49.087", "O 5.634 0.283 46.811", "O 3.316 7.201 45.778", "O 7.503 2.496 37.270", "O 3.904 2.405 50.969", "O 5.972 7.577 41.366", "O 1.763 5.344 44.676", "O 5.423 1.689 48.990", "O 1.652 1.280 38.701"]}, "notes_on_the_results": {"warnings": ["In r²SCAN a site in the third atomic layer of Si is only 0.05 eV over the interface's lowest and gives a shift of −0.39 eV, so the shift hangs on which is taken.", "In r²SCAN a site in the third atomic layer of Si is only 0.10 eV over the interface's lowest and gives a shift of −0.40 eV, so the shift hangs on which is taken.", "The doped cell has a partly filled band. So its step includes the band bending in Si by any carriers that balance the dopant's charge, and isn't a change in the band offset."]}, "run_times": ["r²SCAN relaxation in our DFT code, 46 runs (158 to 316 atoms): 87 to 1,107 s each on 16 vCPUs (AMD EPYC, Intel Xeon).", "search of the dopant's sites with the learned potential PET-MAD (158 atoms): 776 s on 16 vCPUs (AMD EPYC).", "r²SCAN single point in our DFT code, 26 runs (2 to 316 atoms): 4 to 388 s each on 16 vCPUs (AMD EPYC).", "r²SCAN single point in our DFT code, 4 runs (158 to 316 atoms): 296 to 454 s each on 32 vCPUs (AMD EPYC).", "HSE06 single point in our DFT code, 4 runs (158 atoms): 99 to 267 s each on 16 vCPUs (AMD EPYC).", "HSE06 single point in our DFT code, 6 runs (158 atoms): 268 to 518 s each on 32 vCPUs (AMD EPYC).", "run in our DFT code that needed a larger machine, 2 runs (158 atoms): 576 to 672 s each on 16 vCPUs (AMD EPYC).", "r²SCAN relaxation in our DFT code (316 atoms): 438 s on 32 vCPUs (AMD EPYC).", "r²SCAN band edges of a bulk crystal in our DFT code, 2 runs (2 atoms): 4 to 5 s each on 16 vCPUs (AMD EPYC).", "HSE06 band edges of a bulk crystal in our DFT code (2 atoms): 6 s on 16 vCPUs (AMD EPYC)."]}